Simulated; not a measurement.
{"formula": "Sr5CaO6", "space_group": "C2/m", "property": "vacancy", "of": {"defect": "Ca vacancy", "charge": 0}, "method": {"name": "r²SCAN supercell, relaxed in a fixed cell", "program": "dft", "known_error": "In 25 pure metals the vacancy's energy was 0.3 eV from the measured one on average and up to 1.1 eV off, and five vacancies other than O's in compounds with a gap were 0.2 to 1.1 eV too low; no alloy or metallic compound was checked, and of magnetic compounds only two oxides, whose O vacancies were 0.3 and 0.9 eV too high."}, "notes": ["It is in a supercell of 60 atoms that repeats every 10.2 Å.", "In the compound the chemical potential of Ca is at most its element's, and wherever it is lower, the vacancy costs less by as much.", "Only the neutral defect was calculated, though in a crystal with a gap a charged one may cost less.", "The remaining notes are on the crystal's structure and ground state.", "The gap in r²SCAN is typically 20 to 30% too narrow, by our tests."], "caution": "Some of these results are doubtful; see the notes after them.", "structure": {"cell": {"a": 6.251, "b": 10.829, "c": 6.247, "beta": 109.48}, "sites": [["Sr", "2a", 0, 0, 0], ["Sr", "4g", 0, 0.3349, 0], ["Sr", "4h", 0, 0.1669, 0.5], ["Ca", "2d", 0, 0.5, 0.5], ["O", "4i", 0.2581, 0, 0.744], ["O", "8j", 0.2436, 0.3383, 0.7456]], "relaxed_in": "r²SCAN", "starting_structure": "a calculated one from the Alexandria database"}, "values": {"formation_energy_with_its_atom_put_in_its_element_eV": 8.62, "the_same_with_no_atom_moved_eV": 9.96, "element_as": "fcc Ca (space group Fm-3m)", "change_of_net_moment_muB": 2.0}, "ground_state": {"method": "r²SCAN", "program": "dft", "energy_above_hull_meV_per_atom": 17, "magnetic_order": "none"}, "notes_on_the_results": {"notes": ["Those differ slightly, which adds to the error of any difference between the runs, and can by itself fail a check.", "Relaxing moves the nearest atoms: 6 O by 0.28 Å outwards on average.", "The crystal's gap in r²SCAN is 3.83 eV, and the vacancy leaves 2.0 empty states about 0.1 eV above the valence band.", "Many real oxides, nitrides and halides trap a hole on one or two anions beside a cation's vacancy, and a functional without exact exchange tends to spread it. So such a vacancy's empty levels may lie much deeper in the gap, and nothing here shows that it is a shallow acceptor.", "A learned potential (PET-OMat) gave DFT its first guess, and found no other low minimum by pushing the atoms around this vacancy. Four further starting structures for DFT had a new bond between two of the vacancy's anions. Those gave no clearly lower form. Also relaxed: the same site from a starting structure with bonded anions, 0.99 eV higher (its largest move is O's 2.45 Å, its shortest new contact is O–O at 1.48 Å and its highest filled level lies about 0.3 eV above the valence band); the same site from a starting structure with bonded anions, 1.68 eV higher (its largest move is O's 1.00 Å, its shortest new contact is O–O at 1.53 Å and its highest filled level lies about 0.4 eV above the valence band); the same site from a starting structure with bonded anions, 1.75 eV higher (its largest move is O's 0.99 Å, its shortest new contact is O–O at 1.53 Å and its highest filled level lies about 0.5 eV above the valence band)."]}, "run_times": {"this_property": ["The learned potential PET-OMat, relaxations of a supercell with a vacancy (59 atoms, 1 defect position): 33 s on 16 vCPUs (AMD EPYC).", "r²SCAN relaxation in a fixed cell, 7 runs (6 k-points): from 15 s (60 atoms, 4 steps) to 44 s (59 atoms, 13 steps) on 16 vCPUs (AMD EPYC), summing to 3.7 min.", "r²SCAN single point, 12 runs (59 atoms, spin-polarised): from 17 s (6 k-points) to 69 s (24 k-points) on 16 vCPUs (AMD EPYC), summing to 5.4 min.", "r²SCAN single point, 2 runs (12 atoms): 7 s (30 k-points) and 13 s (120 k-points) on 4 vCPUs (AMD EPYC).", "r²SCAN single point, 2 runs (59 atoms, 6 k-points, spin-polarised): 3.2 to 4.0 min each on 16 vCPUs (AMD EPYC).", "Together these used 4.5 vCPU-hours.", "Its runs, timed or not, include those on the perfect crystal, but not any shared ones behind its element's energy."]}}